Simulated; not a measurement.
{"formula": "LaAgO3", "space_group": "Pbcm", "property": "Seebeck coefficient against doping and temperature", "of": {"carriers": "electrons"}, "method": {"name": "Boltzmann equation at a constant relaxation time, on r²SCAN's bands with spin–orbit coupling", "program": "The DFT code and BoltzTraP2 26.3.1", "known_error": "In our only tests with gaps over 1 eV in r²SCAN, on three oxides and TiCoSb, whose gaps reach 2.2 eV, it fell short of all 14 measured coefficients, typically by a third. Our checks add no k-points between the lines that a note describes, so a value can occasionally be off by several times what they show, above all where many bands cross near an edge, as in a supercell."}, "notes": ["Each mass is that of one parabolic band with as many electrons and the same conductivity or Seebeck coefficient.", "While one sign of carrier conducts, the coefficient depends on how the relaxation time changes with energy, and not on its length. The second set of values has scattering in proportion to the density of states, which in doped crystals missed measurements by more, nearly always falling short, and sometimes had the wrong sign.", "Doping only moves the Fermi level in the static crystal's bands, which is crude at 10²¹ per cm³. Phonon drag and polarons are left out, and whether the crystal can be so doped or so heated isn't calculated.", "The remaining notes are on the crystal's structure and ground state.", "In our tests on oxides and fluorides of Cu or Ag that is beyond divalent, the gap in r²SCAN was typically 45 to 65% narrower than HSE06's, which may itself be too wide."], "caution": "Some of these results are doubtful; see the notes after them.", "structure": {"cell": {"a": 4.018, "b": 13.094, "c": 5.7}, "sites": [["Ag", "4d", 0.0773, 0.1721, 0.25], ["La", "4d", 0.2623, 0.9182, 0.25], ["O", "4c", 0.8305, 0.25, 0], ["O", "8e", 0.255, 0.0796, 0.0068]], "relaxed_in": "r²SCAN", "starting_structure": "a calculated one from the Open Quantum Materials Database"}, "values": {"net_doping_per_cm3": [1e+18, 1e+19, 1e+20, 1e+21], "seebeck_coefficient_microvolt_per_K": {"300 K": [-714, -516, -319, -137], "600 K": [-796, -598, -400, -208], "900 K": [-818, -642, -444, -248]}, "seebeck_coefficient_with_scattering_by_density_of_states_microvolt_per_K": {"300 K": [-669, -471, -273, -91], "600 K": [-756, -558, -361, -174], "900 K": [-809, -637, -440, -254]}, "seebeck_coefficient_by_axis_microvolt_per_K": {"a": {"300 K": [-709, -510, -314, -130], "600 K": [-772, -574, -376, -178], "900 K": [-782, -598, -400, -199]}, "b": {"300 K": [null, null, null, null], "600 K": [null, null, null, null], "900 K": [null, null, null, null]}, "c": {"300 K": [-713, -515, -319, -136], "600 K": [-799, -601, -403, -212], "900 K": [-835, -650, -452, -257]}}, "conductivity_over_relaxation_time_1e18_per_ohm_m_s": {"300 K": [0.0085, 0.085, 0.85, 7.9], "600 K": [0.0069, 0.069, 0.68, 6.4], "900 K": [0.0059, 0.058, 0.58, 5.5]}, "conductivity_over_relaxation_time_by_axis_1e18_per_ohm_m_s": {"a": {"300 K": [0.0065, 0.065, 0.65, 5.9], "600 K": [0.0047, 0.047, 0.47, 4.2], "900 K": [0.0035, 0.034, 0.34, 3.1]}, "b": {"300 K": [null, null, null, null], "600 K": [null, null, null, null], "900 K": [null, null, null, null]}, "c": {"300 K": [0.019, 0.19, 1.9, 17], "600 K": [0.015, 0.15, 1.5, 14], "900 K": [0.013, 0.13, 1.3, 13]}}, "undoped_seebeck_coefficient_microvolt_per_K": {"900 K": null}, "undoped_seebeck_coefficient_with_scattering_by_density_of_states_microvolt_per_K": {"900 K": null}, "undoped_seebeck_coefficient_by_axis_microvolt_per_K": {"a": {"900 K": null}, "b": {"900 K": null}, "c": {"900 K": null}}, "undoped_conductivity_over_relaxation_time_1e18_per_ohm_m_s": {"900 K": 0.0012}, "undoped_conductivity_over_relaxation_time_by_axis_1e18_per_ohm_m_s": {"a": {"900 K": 0.00059}, "b": {"900 K": null}, "c": {"900 K": 0.0021}}, "undoped_carriers_of_each_sign_per_cm3": {"900 K": 9.8e+16}, "fermi_level_above_the_conduction_band_bottom_eV": {"300 K": [-0.16, -0.1, -0.04, 0.04], "600 K": [-0.37, -0.25, -0.13, 0.0], "900 K": [-0.6, -0.42, -0.24, -0.05]}, "conductivity_mass_in_electron_masses": {"300 K": [3.3, 3.3, 3.3, 3.6], "600 K": [4.1, 4.1, 4.1, 4.4], "900 K": [4.9, 4.9, 4.9, 5.1]}, "seebeck_mass_in_electron_masses": {"300 K": [5.5, 5.5, 5.5, 5.4], "600 K": [5.2, 5.2, 5.2, 5.1], "900 K": [4.9, 4.9, 4.9, 4.8]}, "highest_power_factor_over_relaxation_time_1e10_W_per_m_K2_s": {"300 K": 15, "600 K": 28, "900 K": 34}, "doping_at_that_power_factor_per_cm3": {"300 K": 8e+20, "600 K": 1e+21, "900 K": 1e+21}, "seebeck_coefficient_at_that_power_factor_microvolt_per_K": {"300 K": -157, "600 K": -208, "900 K": -248}, "gap_of_these_bands_eV": 1.54}, "ground_state": {"method": "r²SCAN", "program": "dft", "energy_above_hull_meV_per_atom": 0, "magnetic_order": "none"}, "notes_on_the_results": {"notes": ["The undoped crystal's own electrons and holes change the coefficient by 10 μV/K or more up to 10¹⁸ per cm³ at 900 K, and the second set's often at heavier doping and lower temperature too. Those values hang on the gap, and on giving electrons and holes the same relaxation time. r²SCAN usually makes a gap too narrow.", "The bands have a gap of 1.54 eV, against a gap of 1.55 eV without spin–orbit coupling. r²SCAN puts empty f bands too low and filled ones too high, so these results would be unreliable if the narrow f bands of La lay near a band edge, which this calculation doesn't tell.", "The sums count the calculated bands' states within 1.2 eV of the band edges, with BoltzTraP2's limit on the Fermi function's argument (fd._FD_XMAX) set to 60. For the second set, our script finds the mean squared velocity at each energy in bins of 0.005 meV, on up to eight randomly shifted k-meshes.", "BoltzTraP2 interpolated the bands from 747 k-points that symmetry leaves distinct, and misses further points near the edges by about 2 meV. The crystal's lattice planes lie up to 13.1 Å apart, so each k-point near a band edge was put on a line of 16 across the zone, at right angles to those planes. As a check, the sums were repeated with lines of half as many, and with a Fourier series that is smoother from one line to the next, each time with other random shifts. That changes the given tables of Seebeck coefficients and conductivities by 4% or less, with a coefficient's size taken as at least 86 μV/K and at most 500. Any that it changes by over 5%, or doesn't give, is null, as is an axis's coefficient wherever its conductivity is. So is any mass or power factor that rests on one, or itself changes by over 10%, or whose best doping isn't settled.", "The undoped values hang on the gap, and the coefficient above all on the assumption that electrons and holes have the same relaxation time. At 900 K they hold only for a perfect crystal, since a real one's defects can outnumber so few carriers. At 300 and 600 K so few carriers cross the gap that they aren't given.", "The values without an axis are for grains of all orientations side by side. It can conduct under 5% as well along b as it does at best, so the coefficient there is of little use.", "The highest power factor is sought among the dopings of 10¹⁷ to 10²¹ per cm³ that give the coefficient the carriers' own sign, and leave the Fermi level within 0.5 eV of the gap. At 600 and 900 K it is still rising at one of those limits.", "The remaining notes are on the crystal's structure and ground state.", "Learned potentials relaxed some other structures of this formula and put them higher, and DFT didn't calculate them, so one may still be lower."]}, "run_times": {"this_property": ["r²SCAN+SOC single point with band energies, 3 runs (20 atoms, 32 k-points): from 20 s (bands at 36 k-points) to 48 s (bands at 131 k-points) on 16 vCPUs (AMD EPYC), summing to 1.7 min.", "r²SCAN+SOC single point with band energies, 3 runs (20 atoms, 32 k-points): from 2.0 min (bands at 184 k-points) to 6.3 min (bands at 183 k-points) on 16 vCPUs (Intel Xeon), summing to 12 min.", "BoltzTraP2, band interpolation and Boltzmann transport, 3 runs (20 atoms, 20 bands): from 16 s (408 irreducible k-points) to 26 s (747 irreducible k-points) on 4 vCPUs (AMD EPYC), summing to 66 s.", "Together these used 3.7 vCPU-hours."]}}